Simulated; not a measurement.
{"formula": "C7H6N4NiS2", "space_group": "P2_1/c", "property": "refractive index and optical absorption", "method": {"name": "r²SCAN+rVV10 by independent particles, moved to HSE06's gap, without excitons, local fields, phonons or spin–orbit coupling", "program": "dft", "known_error": "We have no test on magnets, and in our tests on 54 other crystals with direct gaps over 1.2 eV, it missed the refractive index measured below the gap by 3% on average."}, "notes": ["In a magnet one shift for all transitions is crude, and those within an ion's own shell, which colour many such crystals, are missing. Local fields would lower the index and the absorption most for light polarised perpendicular to its layers. In our tests on four layered semiconductors, that index less the one within the layers was 0.2 to 0.6 too high, so a large birefringence may be half the real one, and a small one many times too small or of the wrong sign.", "HSE06 can open a false gap in a magnetic chalcogenide, pnictide or intermetallic compound of V, Cr, Fe, Co or Ni that is really a metal, or make a real gap far too wide: in one of our tests three times the measured one.", "The onsets share the error of HSE06's gap. In our tests on 44 magnetic insulators of 3d metals, HSE06 missed the measured gap, mostly an edge of absorption, by 0.7 eV on average, and was usually too wide.", "Coordinates of k are in the reciprocal axes of the conventional cell.", "The remaining notes are on the crystal's structure and ground state.", "Without a U, the gap in r²SCAN+rVV10 of a compound with moments on an open d shell can be several times too narrow.", "r²SCAN+rVV10 can choose the wrong magnetic order, or give one to a crystal that really has none."], "structure": {"cell": {"a": 14.101, "b": 5.58, "c": 13.615, "beta": 101.85}, "sites": [["Ni", "2a", 0, 0, 0], ["Ni", "2b", 0.5, 0, 0], ["C", "4e", 0.0043, 0.0149, 0.6116], ["C", "4e", 0.1876, 0.5418, 0.4318], ["C", "4e", 0.203, 0.195, 0.1876], ["C", "4e", 0.2263, 0.104, 0.0924], ["C", "4e", 0.2841, 0.5446, 0.4256], ["C", "4e", 0.3239, 0.0991, 0.0849], ["C", "4e", 0.473, 0.5129, 0.884], ["N", "4e", 0.0042, 0.7084, 0.9218], ["N", "4e", 0.1577, 0.0299, 0.0146], ["N", "4e", 0.3529, 0.0251, 0.0032], ["N", "4e", 0.4728, 0.7085, 0.915], ["H", "4e", 0.1325, 0.6002, 0.369], ["H", "4e", 0.1402, 0.1073, 0.2061], ["H", "4e", 0.187, 0.113, 0.6811], ["H", "4e", 0.2657, 0.1715, 0.2488], ["H", "4e", 0.3073, 0.6045, 0.3588], ["H", "4e", 0.3794, 0.1554, 0.148], ["S", "4e", 0.0192, 0.7465, 0.6591], ["S", "4e", 0.474, 0.2599, 0.341]], "relaxed_in": "r²SCAN+rVV10", "starting_structure": "a measured one from the Crystallography Open Database"}, "values": {"refractive_index_at_long_wavelengths": 1.82, "electronic_permittivity": 3.33, "refractive_index_at_589_nm": 1.88, "refractive_index_at_589_nm_by_polarisation": {"nearly perpendicular to the bc plane": 1.77, "at 4° from c": 1.85, "along b": 2.03}, "birefringence_at_long_wavelengths": 0.225, "birefringence_at_589_nm": 0.263, "abbe_number": 18, "onset_of_direct_absorption_at_1_per_μm_eV": 3.42, "onset_above_band_gap_eV": 0.22, "onset_of_direct_absorption_at_10_per_μm_eV": 3.87, "direct_absorption_at_589_nm_per_μm": 0, "efficiency_of_an_ideal_solar_cell_0.5_μm_thick_by_direct_absorption_percent": 1.5}, "ground_state": {"method": "r²SCAN+rVV10", "program": "dft", "energy_above_hull_meV_per_atom": 245, "magnetic_order": "antiferromagnetic"}, "notes_on_the_results": {"notes": ["Every transition is moved up by 1.27 eV, which makes the least direct gap 3.31 eV, as in HSE06. The band gap in HSE06 is 3.20 eV, and without phonons nothing is absorbed between the two.", "The transition across r²SCAN+rVV10's least direct gap, at the zone-boundary point k = (0.5, 0, −0.5), is forbidden or nearly so: its Kane energy 2|p|²/m is under 0.01 eV. The first transition at that point whose mean Kane energy is 1 eV or more lies 1.86 eV higher.", "Some polarisation reaches 1 per μm at 3.40 eV, and at 3.80 eV all of them do, a spread of 0.41 eV. The first polarisation lies along c and the last at 3° from c, 1° apart. In between, the strongest absorption falls back to 1.9 per μm, at 3.65 eV.", "Up to 10 eV, the mean ε₂, smoothed by 0.1 eV, has peaks of 2.3 at 4.0 eV, 4.2 at 5.5 eV, 6.7 at 6.8 eV and 2.6 at 8.5 eV.", "Sunlight (AM1.5G) offers 1.1 mA/cm² above the band gap of 3.20 eV, of which a film 500 nm thick on a mirror, with no reflection at its front, absorbs 0.5 by direct transitions. With only the radiative loss of a perfect absorber with that gap, a film's efficiency would be 1.5%."]}, "run_times": {"this_property": ["HSE06 single point with band energies (80 atoms, 4 k-points, bands at 6 k-points, spin-polarised): 77 s on 32 vCPUs (AMD EPYC).", "r²SCAN+rVV10 single point with independent-particle optics (80 atoms, 48 k-points, 416 bands, k·p interpolation between the k-points, spin-polarised): 5.1 min on 16 vCPUs (AMD EPYC).", "r²SCAN+rVV10 single point with independent-particle optics (80 atoms, 48 k-points, 1 k-point for the optics, 130 empty bands, spin-polarised): 5.7 min on 16 vCPUs (AMD EPYC).", "Together these used 3.6 vCPU-hours."]}}